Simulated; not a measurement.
{"formula": "MnF2", "space_group": "P4_2/mnm", "property": "sound speeds, the Debye temperature, and rough estimates of the thermal conductivity", "method": {"name": "Christoffel's equation for sound, starting from the crystal as relaxed in LDA", "program": "dft", "run_in": "LDA", "by_quantity": ["Debye temperature, longitudinal speed of sound, transverse speed of sound: LDA, from the elastic constants"], "in_general": "The elastic constants, from strained cells in the ground state's own method, give the speeds and the Debye temperature. Cahill's model gives the conductivity of a glass, and Slack's formula a rough one for the crystal, with no scattering calculated and the anharmonicity guessed from Poisson's ratio. In our test on 51 measured crystals, with r²SCAN's elastic constants, Slack's was typically off by a factor of 2.6, either way. The ground state's own program gives the stresses. Our own scripts fit the elastic constants to them, and apply the published formulas."}, "values": {"longitudinal_sound_speed_of_a_polycrystal_in_km/s": 5.85, "shear_sound_speed_of_a_polycrystal_in_km/s": 2.54, "Debye_mean_of_the_sound_speeds_in_km/s": 2.77, "highest_sound_speed_in_any_direction_in_km/s": 6.62, "lowest_sound_speed_in_any_direction_in_km/s": 1.38, "acoustic_impedance_of_a_polycrystal_in_MRayl": 24.7, "Debye_temperature_from_the_elastic_constants_in_K": 358, "least_lattice_thermal_conductivity_at_300_K_by_Cahill's_model_in_W/(m_K)": 0.99, "lattice_thermal_conductivity_at_300_K_by_Slack's_formula_in_W/(m_K)": 1.6}, "structure": {"cell": {"a": 4.766, "c": 3.216}, "sites": [["Mn", "2a", 0, 0, 0], ["F", "4f", 0.3021, 0.3021, 0]], "relaxed_in": "LDA", "starting_structure": "a measured one from the Crystallography Open Database"}, "notes_on_the_results": {"notes": ["Sound, from the elastic constants by the DFT code's LDA: in a polycrystal 5.85 km/s lengthwise and 2.54 in shear, from a bulk modulus of 108 GPa, a shear modulus of 27.3 GPa and a density of 4.23 g/cm³. Its acoustic impedance is 24.7 MRayl.", "The three waves' speeds in km/s are 5.31, 4.19 and 2.49 along a; 6.46, 2.49 and 2.49 along c. Over all directions they range from 1.38 to 6.62.", "Debye temperature: 358 K, from a mean speed of 2.77 km/s, which is over the single crystal's directions and weights the slowest waves most.", "Cahill's model gives 0.99 W/(m K) at 300 K for the conductivity that its lattice would have as a glass, which is roughly the least that it could have.", "Slack's formula gives 1.6 W/(m K) at 300 K, for 6 atoms in the primitive cell and a Grüneisen parameter of 2.44, which is only guessed from Poisson's ratio, 0.38. No scattering of phonons was calculated."]}, "run_times": {"this_calculation": ["LDA relaxation in a fixed cell for the elastic constants, 2 runs (6 atoms, 250 k-points, spin-polarised): 20 s (6 steps) and 24 s (3 steps) on 16 vCPUs (Intel Xeon).", "LDA relaxation in a fixed cell for the elastic constants, 3 runs (6 atoms, 250 k-points, spin-polarised): from 8 s (1 step) to 20 s (3 steps) on 4 vCPUs (Intel Xeon), summing to 42 s.", "Together these used 15 vCPU-minutes."]}}